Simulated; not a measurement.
{"formula": "Y4CrOS6", "space_group": "Pmn2_1", "property": "electric field gradients and quadrupole couplings", "method": {"name": "r²SCAN", "program": "dft", "known_error": "In our tests on 74 crystals, none a known magnet or with a U, 83 quadrupole couplings lay typically 10% from the measured ones, but small ones can be far off, and in four salts with nearly degenerate d orbitals Fe's Mössbauer splittings were mostly 1.6 to 3 times too large."}, "notes": ["The gradients are for atoms at rest. Vzz is the tensor's principal value of largest size. A coupling is the size of eQVzz/h, for the isotope's tabulated quadrupole moment Q (Stone, IAEA, INDC(NDS)-0833, 2021). A site's number counts its element's sites in the structure's order.", "The gradients are those of the magnetic state, whose order, uneven filling of the orbitals or slight distortion can give a site a gradient or an asymmetry that the structure's symmetry forbids. Where it makes a site's atoms differ, the largest is given. An NQR line leaves out the hyperfine field of that order, which would split it.", "The remaining notes are on the crystal's structure and ground state.", "r²SCAN can choose the wrong magnetic order, or give one to a crystal that really has none.", "r²SCAN puts the magnetic metals Cr, Fe and Co too low in energy beside many of their compounds, so this crystal's energy above the hull may be too high."], "caution": "Some of these results are doubtful; see the notes after them.", "structure": {"cell": {"a": 9.067, "b": 15.716, "c": 6.538}, "sites": [["Y", "2a", 0, 0.0496, 0], ["Y", "2a", 0, 0.45, 0.4601], ["Y", "2a", 0, 0.5836, 0.9908], ["Y", "2a", 0, 0.8996, 0.5306], ["Y", "4b", 0.1999, 0.6506, 0.4628], ["Y", "4b", 0.2072, 0.8545, 0.9946], ["Cr", "2a", 0, 0.252, 0.8199], ["Cr", "2a", 0, 0.2531, 0.3192], ["O", "2a", 0, 0.5823, 0.3333], ["O", "2a", 0, 0.9162, 0.8688], ["S", "2a", 0, 0.1256, 0.6175], ["S", "2a", 0, 0.3772, 0.0533], ["S", "2a", 0, 0.7171, 0.7374], ["S", "2a", 0, 0.7779, 0.2473], ["S", "4b", 0.1858, 0.1873, 0.0983], ["S", "4b", 0.187, 0.3113, 0.5658], ["S", "4b", 0.1942, 0.9818, 0.2902], ["S", "4b", 0.2008, 0.5176, 0.7358]], "relaxed_in": "r²SCAN", "starting_structure": "a guess, made by putting other elements into another crystal's structure, and relaxing or resizing it with learned potentials"}, "values": {"sites": {"Y1": {"Vzz_1e21_V_per_m2": -7.03, "asymmetry": 0.36}, "Y2": {"Vzz_1e21_V_per_m2": -8.54, "asymmetry": 0.06}, "Y3": {"Vzz_1e21_V_per_m2": -13.4, "asymmetry": 0.03}, "Y4": {"Vzz_1e21_V_per_m2": -13.4, "asymmetry": 0.1}, "Y5": {"Vzz_1e21_V_per_m2": -6.95, "asymmetry": 0.06}, "Y6": {"Vzz_1e21_V_per_m2": -8.06, "asymmetry": 0.07}, "Cr1": {"Vzz_1e21_V_per_m2": 6.42, "asymmetry": 0.12, "isotope": "53Cr", "quadrupole_coupling_size_MHz": 23.3, "highest_NQR_line_MHz": 11.7}, "Cr2": {"Vzz_1e21_V_per_m2": -6.41, "asymmetry": 0.07, "isotope": "53Cr", "quadrupole_coupling_size_MHz": 23.2, "highest_NQR_line_MHz": 11.6}, "O1": {"Vzz_1e21_V_per_m2": 0.8, "asymmetry": 0.41, "Vzz_axis": "towards a neighbouring Y", "isotope": "17O", "quadrupole_coupling_size_MHz": 0.497, "highest_NQR_line_MHz": 0.145}, "O2": {"Vzz_1e21_V_per_m2": -0.96, "asymmetry": 0.38, "Vzz_axis": "at 73° to its shortest bond (to Y)", "isotope": "17O", "quadrupole_coupling_size_MHz": 0.594, "highest_NQR_line_MHz": 0.174}, "S1": {"Vzz_1e21_V_per_m2": -2.95, "asymmetry": 0.94, "isotope": "33S", "quadrupole_coupling_size_MHz": 4.96, "highest_NQR_line_MHz": 2.82}, "S2": {"Vzz_1e21_V_per_m2": 4.0, "asymmetry": 0.49, "isotope": "33S", "quadrupole_coupling_size_MHz": 6.71, "highest_NQR_line_MHz": 3.48}, "S3": {"Vzz_1e21_V_per_m2": 1.98, "asymmetry": 0.03, "isotope": "33S", "quadrupole_coupling_size_MHz": 3.32, "highest_NQR_line_MHz": 1.66}, "S4": {"Vzz_1e21_V_per_m2": -2.27, "asymmetry": 0.08, "isotope": "33S", "quadrupole_coupling_size_MHz": 3.81, "highest_NQR_line_MHz": 1.9}, "S5": {"Vzz_1e21_V_per_m2": -4.09, "asymmetry": 0.13, "isotope": "33S", "quadrupole_coupling_size_MHz": 6.86, "highest_NQR_line_MHz": 3.44}, "S6": {"Vzz_1e21_V_per_m2": -3.53, "asymmetry": 0.85, "isotope": "33S", "quadrupole_coupling_size_MHz": 5.92, "highest_NQR_line_MHz": 3.3}, "S7": {"Vzz_1e21_V_per_m2": 2.46, "asymmetry": 0.75, "isotope": "33S", "quadrupole_coupling_size_MHz": 4.13, "highest_NQR_line_MHz": 2.25}, "S8": {"Vzz_1e21_V_per_m2": 1.97, "asymmetry": 0.77, "isotope": "33S", "quadrupole_coupling_size_MHz": 3.31, "highest_NQR_line_MHz": 1.81}}}, "ground_state": {"method": "r²SCAN", "program": "dft", "energy_above_hull_meV_per_atom": 60, "magnetic_order": "ferrimagnetic"}, "notes_on_the_results": {"notes": ["By Löwdin's projections, O1's p orbital along the axis of Vzz holds 1.65 electrons, and the two across it 1.67 each on average; O2's p orbital along the axis of Vzz holds 1.68 electrons, and the two across it 1.66 each on average. These counts move charge from anions to cations, so they compare only between sites with like neighbours, and to about 0.03 electron. In our tests an imbalance of under 0.2 electron followed the gradient poorly.", "Where the asymmetry is near 1, Vzz's sign and axis say little.", "The remaining notes are on the crystal's structure and ground state.", "The crystal's relaxation began in space group P6_3mc with 24 atoms in the primitive cell, and didn't keep that symmetry.", "Its opposed Cr moments are equal, as in an antiferromagnet, and it counts as ferrimagnetic only because no symmetry relates their sites.", "Against the structure on which the magnetic orders were first compared, the lowest one's relaxation shifts atoms by up to 0.30 Å.", "Without a U, the gap in r²SCAN of a compound with moments on an open d shell can be several times too narrow."]}, "run_times": {"this_property": ["r²SCAN single point with electric field gradients (48 atoms, 40 k-points, spin-polarised): 2.0 min on 16 vCPUs (AMD EPYC).", "r²SCAN single point (48 atoms, 40 k-points, spin-polarised): 2.1 min on 16 vCPUs (AMD EPYC).", "Together these used 66 vCPU-minutes."]}}